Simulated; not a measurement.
{"formula": "TaNb4V", "space_group": "P-3m1", "property": "relaxed structure and formation energy", "method": {"name": "r²SCAN", "program": "dft", "known_error": "On magnetic metals in our tests, it missed measured formation enthalpies by 0.08 eV per atom and volumes by 2% on average. Its competing phases and elements may have used any of our builds. Put on one zero, their energies agreed within 0.13 meV per atom in nine of ten, but about one magnetic run in fifty ended in another state."}, "notes": ["A learned potential took the relaxation's first steps, and DFT finished it. No distortion of lower symmetry was looked for, except any that an order of spins or orbitals brings, so the crystal may be unstable against one.", "The values with spin–orbit coupling rest on a further run, with no atom moved and the spins started along c. All the others leave it out.", "The hull is built from a list of measured and predicted phases of these elements, in the same method. Most of those were relaxed by a learned potential and then loosely by DFT, which in a few left the potential's cell as it was.", "In our tests the cohesive energies of 22 transition metals missed by 0.4 eV per atom on average, and a compound carries its elements' errors in proportion.", "The states at the Fermi level are averaged over about 0.1 eV.", "A label such as Nb1 counts that element's sites, in the structure's order.", "The formation energy is relative to bcc Ta, bcc Nb and bcc V.", "Our list of phases has no other structure of this formula, so none was compared.", "r²SCAN can give a metal moments that are too large, or that the real one lacks, and can choose the wrong order."], "structure": {"cell": {"a": 4.621, "c": 5.672}, "sites": [["Ta", "1a", 0, 0, 0], ["Nb", "2d", "1/3", "2/3", 0.1769], ["Nb", "2d", "1/3", "2/3", 0.6718], ["V", "1b", 0, 0, 0.5]], "relaxed_in": "r²SCAN", "before_relaxation": {"source": "a calculated one from the Alexandria database", "space_group": "P-3m1", "cell": {"a": 4.629, "c": 5.675}, "sites": [["Ta", "1a", 0, 0, 0], ["Nb", "2d", "1/3", "2/3", 0.176], ["Nb", "2d", "1/3", "2/3", 0.6683], ["V", "1b", 0, 0, 0.5]]}}, "values": {"formation_energy_eV_per_atom": 0.018, "energy_above_hull_meV_per_atom": 53, "cohesive_energy_eV_per_atom": 6.38, "band_gap_eV": 0.0, "states_at_fermi_level_per_eV_per_atom": 1.02, "unenhanced_sommerfeld_coefficient_mJ_per_K2_per_mol_of_atoms": 2.41, "density_g_per_cm3": 9.55, "volume_Å3_per_atom": 17.48, "magnetic_order": "ferromagnetic", "kind_of_order_is_decided_in_this_method": true, "net_moment_μB_per_formula_unit": 1.54, "formation_energy_with_spin_orbit_eV_per_atom": 0.016, "band_gap_with_spin_orbit_eV": 0.0, "states_at_fermi_level_with_spin_orbit_per_eV_per_atom": 1.03, "dimensions_of_bonding": 3, "is_polar": false, "nearest_neighbours_Å": {"Nb–Nb": 2.8, "Ta–V": 2.84}, "neighbours": {"Ta": "2 V at 2.84 Å and 12 Nb (6 at 2.85 and 6 at 3.25 Å)", "Nb1": "8 Nb (5 at 2.80 to 2.86 and 3 at 3.34 Å), 3 Ta at 2.85 Å and 3 V at 3.24 Å", "Nb2": "8 Nb (5 at 2.80 to 2.86 and 3 at 3.30 Å), 3 V at 2.84 Å and 3 Ta at 3.25 Å", "V": "2 Ta at 2.84 Å and 12 Nb (6 at 2.84 and 6 at 3.24 Å)"}, "lowest_mixture_of_other_formulas": [{"formula": "TaNb15", "space_group": "Cmmm", "share_of_atoms": 0.458, "formation_energy_eV_per_atom": -0.001, "structure_is_by_analogy": true}, {"formula": "Ta3Nb13", "space_group": "Amm2", "share_of_atoms": 0.292, "formation_energy_eV_per_atom": -0.003, "structure_is_from": "Alexandria"}, {"formula": "TaV2", "space_group": "P6_3/mmc", "share_of_atoms": 0.25, "formation_energy_eV_per_atom": -0.136, "structure_is_by_analogy": true}], "energy_above_that_mixture_meV_per_atom": 53}, "notes_on_the_results": {"notes": ["The TaV₂ in the mixture lies 15 meV per atom below a measured form, which is in space group Fd-3m (COD 1527465)."]}, "run_times": {"relaxation_and_ground_state": ["The learned potential PET-OMat, first guess at the structure, which DFT may not use (6 atoms): 8 s on 4 vCPUs (Intel Xeon).", "r²SCAN single point, 5 runs: from 4 s (6 atoms, 384 k-points, light settings) to 19 s (6 atoms, 972 k-points, spin-polarised) on 4 vCPUs, summing to 51 s.", "r²SCAN single point, 4 runs (spin-polarised): from 12 s (12 atoms, 192 k-points, light settings) to 25 s (12 atoms, 420 k-points) on 16 vCPUs, summing to 73 s.", "r²SCAN relaxation, 2 runs (spin-polarised): 7 s (6 atoms, 448 k-points, 5 steps) and 28 s (12 atoms, 180 k-points, 6 steps) on 16 vCPUs (Intel Xeon).", "r²SCAN single point with band energies (6 atoms, 972 k-points, bands at 231 k-points, spin-polarised): 15 s on 16 vCPUs (Intel Xeon).", "r²SCAN single point with density of states (6 atoms, 240 k-points, 1,920-point k-mesh for the density of states, spin-polarised): 5 s on 16 vCPUs (AMD EPYC).", "r²SCAN+SOC single point with density of states (6 atoms, 240 k-points, 1,920-point k-mesh for the density of states): 20 s on 16 vCPUs (Intel Xeon).", "Together these used 43 vCPU-minutes."]}}